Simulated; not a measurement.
{"material": "amorphous SiO₂/largely crystalline HfO₂ with an oxide layer of 75% Rb and 25% Ge", "family": "dipole layers between amorphous silica and largely crystalline hafnia", "design": {"dopant": "Rb", "codopant": "Ge", "share": 25}, "added_cations_1e14_per_cm2": {"Ge": 1.81, "Rb": 5.44}, "method": "Learned potentials made this structure. NEP89 quenched the two films, and PET-MAD relaxed them, and then, with every mass set to 25 u, melted the middle of the stack at 5000 K, held it at 3200 K for 4.5 ps, cooled it to 1400 K in 9 ps and then to 100 K, and relaxed it. r²SCAN at 500 eV (PAW, Γ point, dipole correction) then relaxed it for up to 12 steps, towards 0.12 eV/Å. Atoms tagged 0 stayed where the potentials put them, and those tagged 2 moved as one body. The undoped stacks' and crystalline oxides' values were calculated beforehand in the DFT code, with the same PAW files. A threshold shift is the vacuum step of a blank, which is the same stack with a layer of HfO₂, less this stack's.", "check_against_measurements": "This method missed its check: for six elements, differences between mean shifts were 0.32 V off, where 0.25 was allowed and predicting no change gives 0.44. That supports a large change's direction, and not its size. The other quantities are unchecked. No measured shift was compared for Ge. No measured shift was compared for Rb.", "limits": "There is no silicon channel, gate metal or fixed charge, and the layer was put at the interface by hand. The potentials have no explicit long-range electrostatics. PET-MAD's energies favour large dipoles more than r²SCAN's do, so it probably exaggerates differences between layers. The slab's free faces can set its gap. The melt's height is fixed by an assumed volume for each oxide, which the added thickness mostly repeats.", "note": "This is one small glass. Its step scatters from glass to glass by 0.6 to 1.2 V, depending on the layer, so only the mean of many is a prediction. A state's shares are as the DFT code divides it among the atoms, and another division would give other shares.", "zero_of_the_shifts": "The blank only adds HfO₂ to HfO₂, which should shift nothing, yet its vacuum step lies 0.26 ± 0.05 V from that of the stack with no layer, for an unknown cause. So the zero of these shifts is unsure by about that much, and those from the blank were mostly more negative than the measured ones.", "threshold_shift_of_all_cells_V": {"mean": -1.638, "standard_error": 0.102, "cells": 123, "mean_from_the_stack_with_no_layer": -1.373}, "r2SCAN": {"vacuum_step_hafnia_less_silica_eV": -0.389, "slab_gap_eV": 3.701, "highest_filled_state_shares": {"O": 0.95, "Si": 0.0, "Hf": 0.04, "Rb": 0.01, "Ge": 0.0}, "lowest_empty_state_shares": {"O": 0.63, "Si": 0.19, "Hf": 0.03, "Rb": 0.12, "Ge": 0.03}, "threshold_shift_V": -0.782, "largest_force_left_eV_per_angstrom": 0.087, "dopants": {"Ge": {"effective_coordination_number": 3.9, "oxygen_bond_angstrom": 1.761, "share_of_its_oxygens_on_Si": 0.0, "share_of_its_oxygens_on_Hf": 0.71}, "Rb": {"effective_coordination_number": 4.65, "oxygen_bond_angstrom": 2.886, "share_of_its_oxygens_on_Si": 0.43, "share_of_its_oxygens_on_Hf": 0.57}}, "Si_O_Si_bridges": 45, "oxygens_on_one_Si": 7, "O_O_bonds": 0}, "structure_from_the_learned_potentials": {"cell_angstrom": [10.5, 10.5, 29.0], "elements": "O O O O O Si Si O O O O O O O Si O O Si O O O Si Si Si Si O O Si O O O Si O Si O O O O O O O Si O O O Si O Si O O Si Si O O Si O Si O O Si Si O O O Si O Si O O Si O Si Hf Hf Hf Hf Hf O O O O Hf O O Hf O Hf Hf Hf O O O O Hf O Hf O O O O O O O O O O O O O O O Hf Hf O Hf O Hf O O O Hf O Hf O O O O Hf O Hf O Hf Hf Hf O O O O O O O O O Hf Rb Rb O Ge Rb O Rb O O Rb Rb O O Ge O", "tags": "111011110011111000011110100010110000011011011000010000010010110001100001212121212122212122111222111222212211211212212212111122111111212212212211111111111111111", "positions_angstrom": [[3.354, 8.727, 13.019], [2.386, 7.944, 10.499], [2.225, 4.949, 9.887], [6.349, 4.383, 5.602], [6.941, 9.101, 8.97], [3.3, 7.679, 11.86], [2.66, 4.854, 11.43], [4.795, 7.409, 11.224], [3.03, 7.819, 5.954], [0.044, 4.913, 8.332], [10.379, 0.428, 9.611], [10.058, 1.951, 11.752], [9.163, 8.495, 18.154], [9.036, 2.807, 9.566], [2.672, 1.387, 10.315], [4.617, 9.996, 6.123], [5.6, 1.878, 5.608], [1.66, 4.864, 8.389], [2.139, 3.711, 7.356], [2.709, 6.2, 12.305], [1.388, 8.532, 18.356], [9.329, 1.396, 10.352], [2.477, 8.937, 9.253], [7.954, 4.515, 5.866], [6.251, 6.859, 10.886], [3.749, 8.804, 8.303], [10.024, 2.492, 7.288], [2.183, 3.877, 5.736], [6.488, 5.402, 11.547], [4.959, 3.397, 7.682], [8.926, 6.419, 16.386], [1.08, 2.515, 11.597], [3.728, 3.622, 5.306], [8.817, 10.15, 6.002], [9.662, 0.844, 5.271], [1.021, 2.878, 5.14], [1.15, 9.013, 8.301], [6.128, 2.986, 12.639], [6.456, 6.594, 9.288], [2.187, 6.271, 7.794], [1.469, 3.96, 12.191], [5.759, 3.895, 11.433], [5.723, 0.973, 8.081], [9.367, 8.604, 9.821], [2.584, 10.382, 9.924], [6.803, 7.678, 8.153], [1.872, 5.429, 5.327], [10.202, 9.527, 8.785], [5.679, 7.827, 6.984], [4.054, 1.931, 9.795], [5.149, 3.364, 6.054], [10.038, 2.383, 5.66], [9.385, 9.998, 7.504], [8.171, 4.303, 7.482], [5.798, 0.552, 6.499], [6.171, 3.193, 9.967], [9.48, 3.697, 8.23], [8.848, 3.365, 5.12], [8.089, 0.306, 10.718], [4.233, 8.568, 6.789], [2.401, 9.744, 19.035], [1.458, 2.442, 9.981], [7.244, 10.468, 6.119], [8.555, 5.945, 5.35], [9.135, 7.288, 6.069], [4.12, 4.182, 11.471], [5.304, 2.367, 8.87], [8.223, 7.359, 7.428], [0.26, 7.228, 6.247], [1.817, 6.752, 6.282], [8.934, 8.699, 5.268], [7.908, 9.197, 10.269], [0.991, 1.304, 23.444], [4.959, 4.731, 19.104], [3.585, 3.054, 22.359], [10.428, 8.301, 19.782], [8.834, 6.554, 22.336], [7.351, 2.891, 16.632], [2.469, 4.803, 22.063], [6.604, 7.934, 18.564], [7.714, 4.805, 22.051], [2.918, 2.557, 18.344], [4.956, 3.058, 23.832], [7.398, 10.048, 23.869], [6.25, 1.303, 23.455], [4.358, 6.181, 17.714], [3.586, 6.556, 22.356], [8.014, 3.264, 18.486], [8.832, 10.054, 22.335], [2.143, 3.052, 23.88], [9.73, 4.834, 18.28], [1.054, 6.543, 19.867], [10.207, 3.921, 15.703], [6.251, 4.804, 23.452], [10.2, 3.054, 23.811], [0.995, 4.802, 23.446], [2.333, 4.653, 18.775], [4.989, 1.234, 15.12], [1.383, 2.728, 19.901], [4.996, 1.31, 21.873], [4.996, 8.304, 21.872], [7.399, 6.554, 23.866], [2.141, 6.554, 23.872], [3.954, 6.603, 20.17], [7.715, 8.304, 22.048], [10.243, 1.308, 21.854], [10.38, 1.148, 15.119], [1.327, 6.222, 16.67], [10.243, 8.308, 21.856], [1.926, 2.678, 16.581], [9.313, 3.043, 20.191], [6.252, 8.302, 23.45], [8.158, 6.638, 18.311], [7.399, 3.055, 23.868], [0.995, 8.305, 23.443], [6.457, 3.313, 19.843], [3.584, 10.057, 22.355], [4.955, 10.057, 23.827], [6.218, 9.98, 20.052], [2.14, 10.055, 23.876], [5.972, 1.434, 16.702], [8.934, 6.73, 20.156], [5.58, 1.501, 19.922], [7.321, 1.335, 18.749], [10.202, 6.555, 23.81], [4.955, 6.556, 23.832], [3.99, 2.964, 20.158], [4.954, 8.374, 19.726], [4.568, 3.521, 17.591], [2.533, 6.675, 18.285], [1.953, 0.674, 18.347], [0.526, 4.568, 19.903], [8.832, 3.055, 22.336], [0.109, 1.22, 19.733], [2.467, 1.306, 22.061], [10.243, 4.802, 21.858], [9.102, 10.141, 20.128], [2.47, 8.308, 22.062], [4.993, 4.809, 21.873], [3.606, 9.961, 20.245], [10.199, 10.06, 23.809], [7.714, 1.304, 22.057], [6.998, 10.176, 16.741], [7.638, 9.814, 18.614], [5.07, 8.212, 15.813], [8.37, 3.043, 13.95], [4.591, 1.116, 18.226], [0.235, 2.288, 16.316], [9.498, 9.111, 15.413], [2.327, 1.478, 11.961], [5.394, 0.372, 12.528], [3.654, 8.765, 18.224], [9.894, 1.949, 17.888], [2.466, 0.232, 14.663], [3.973, 3.966, 14.838], [1.126, 9.96, 20.23], [7.282, 8.124, 11.347], [10.319, 5.39, 16.612], [6.908, 5.128, 18.386]]}, "structure_after_r2SCAN": {"cell_angstrom": [10.5, 10.5, 29.0], "elements": "O O O O O Si Si O O O O O O O Si O O Si O O O Si Si Si Si O O Si O O O Si O Si O O O O O O O Si O O O Si O Si O O Si Si O O Si O Si O O Si Si O O O Si O Si O O Si O Si Hf Hf Hf Hf Hf O O O O Hf O O Hf O Hf Hf Hf O O O O Hf O Hf O O O O O O O O O O O O O O O Hf Hf O Hf O Hf O O O Hf O Hf O O O O Hf O Hf O Hf Hf Hf O O O O O O O O O Hf Rb Rb O Ge Rb O Rb O O Rb Rb O O Ge O", "tags": "111011110011111000011110100010110000011011011000010000010010110001100001212121212122212122111222111222212211211212212212111122111111212212212211111111111111111", "positions_angstrom": [[3.349, 8.682, 12.929], [2.362, 7.878, 10.447], [2.24, 4.908, 9.878], [6.349, 4.383, 5.602], [6.946, 9.097, 8.964], [3.291, 7.621, 11.794], [2.671, 4.8, 11.43], [4.778, 7.363, 11.142], [3.03, 7.819, 5.954], [0.044, 4.913, 8.332], [10.372, 0.425, 9.606], [10.053, 1.919, 11.762], [9.178, 7.754, 18.136], [9.04, 2.801, 9.564], [2.651, 1.364, 10.319], [4.617, 9.996, 6.123], [5.6, 1.878, 5.608], [1.66, 4.864, 8.389], [2.139, 3.711, 7.356], [2.711, 6.161, 12.275], [1.388, 7.796, 18.294], [9.326, 1.389, 10.357], [2.472, 8.923, 9.252], [7.954, 4.515, 5.866], [6.246, 6.82, 10.859], [3.749, 8.804, 8.303], [10.024, 2.492, 7.288], [2.183, 3.877, 5.736], [6.477, 5.375, 11.533], [4.959, 3.397, 7.682], [8.916, 5.644, 16.374], [1.075, 2.483, 11.619], [3.728, 3.622, 5.306], [8.817, 10.15, 6.002], [9.662, 0.844, 5.271], [1.021, 2.878, 5.14], [1.15, 9.013, 8.301], [6.152, 2.956, 12.668], [6.467, 6.57, 9.261], [2.187, 6.271, 7.794], [1.469, 3.932, 12.187], [5.771, 3.857, 11.461], [5.723, 0.973, 8.081], [9.366, 8.596, 9.814], [2.59, 10.346, 9.961], [6.803, 7.678, 8.153], [1.872, 5.429, 5.327], [10.202, 9.527, 8.785], [5.679, 7.827, 6.984], [4.006, 1.921, 9.743], [5.149, 3.364, 6.054], [10.038, 2.383, 5.66], [9.385, 9.998, 7.504], [8.171, 4.303, 7.482], [5.798, 0.552, 6.499], [6.163, 3.144, 9.987], [9.48, 3.697, 8.23], [8.848, 3.365, 5.12], [8.093, 0.284, 10.725], [4.233, 8.568, 6.789], [2.422, 8.986, 19.006], [1.43, 2.411, 9.993], [7.244, 10.468, 6.119], [8.555, 5.945, 5.35], [9.135, 7.288, 6.069], [4.127, 4.126, 11.468], [5.287, 2.361, 8.875], [8.223, 7.359, 7.428], [0.26, 7.228, 6.247], [1.817, 6.752, 6.282], [8.934, 8.699, 5.268], [7.908, 9.178, 10.272], [1.03, 0.551, 23.43], [4.983, 3.99, 19.135], [3.624, 2.302, 22.345], [10.454, 7.553, 19.762], [8.872, 5.801, 22.322], [7.415, 2.226, 16.692], [2.508, 4.05, 22.049], [6.621, 7.205, 18.518], [7.753, 4.052, 22.037], [2.934, 1.805, 18.359], [4.995, 2.306, 23.818], [7.437, 9.296, 23.855], [6.289, 0.55, 23.441], [4.346, 5.39, 17.636], [3.625, 5.803, 22.342], [8.04, 2.543, 18.55], [8.87, 9.301, 22.321], [2.181, 2.299, 23.866], [9.775, 4.08, 18.266], [1.106, 5.809, 19.85], [10.172, 3.132, 15.642], [6.289, 4.051, 23.438], [10.239, 2.301, 23.797], [1.034, 4.049, 23.432], [2.367, 3.91, 18.77], [5.117, 0.846, 15.066], [1.413, 1.972, 19.899], [5.034, 0.558, 21.859], [5.035, 7.552, 21.858], [7.438, 5.802, 23.852], [2.18, 5.802, 23.858], [4.037, 5.834, 20.127], [7.754, 7.551, 22.034], [10.281, 0.555, 21.84], [10.456, 0.331, 15.184], [1.296, 5.464, 16.629], [10.282, 7.555, 21.842], [1.917, 2.0, 16.616], [9.363, 2.302, 20.196], [6.291, 7.549, 23.436], [8.174, 5.905, 18.295], [7.437, 2.302, 23.854], [1.033, 7.552, 23.429], [6.468, 2.573, 19.885], [3.622, 9.304, 22.341], [4.993, 9.304, 23.813], [6.25, 9.235, 20.017], [2.179, 9.302, 23.862], [5.967, 0.854, 16.736], [8.974, 5.979, 20.133], [5.599, 0.749, 19.916], [7.35, 0.618, 18.777], [10.24, 5.802, 23.796], [4.994, 5.803, 23.818], [4.01, 2.222, 20.158], [4.992, 7.64, 19.712], [4.643, 2.736, 17.612], [2.55, 5.911, 18.234], [1.973, -0.082, 18.316], [0.57, 3.827, 19.898], [8.871, 2.302, 22.322], [0.137, 0.461, 19.731], [2.506, 0.554, 22.047], [10.282, 4.05, 21.844], [9.137, 9.396, 20.107], [2.509, 7.555, 22.048], [5.032, 4.056, 21.859], [3.634, 9.204, 20.222], [10.238, 9.307, 23.795], [7.753, 0.551, 22.043], [6.92, 9.53, 16.757], [7.654, 9.1, 18.56], [5.298, 7.453, 15.847], [8.206, 1.936, 14.062], [4.58, 0.362, 18.228], [0.238, 1.538, 16.332], [10.251, 8.114, 15.629], [2.332, 1.458, 11.964], [5.261, 0.274, 12.449], [3.668, 7.993, 18.213], [9.91, 1.2, 17.903], [2.642, -0.294, 14.955], [4.052, 3.55, 15.01], [1.171, 9.193, 20.215], [7.266, 8.088, 11.321], [10.298, 4.59, 16.574], [6.916, 4.415, 18.46]]}, "run_times": ["melt and quench of 2 cells with the learned potential PET-MAD, 64 runs (159 atoms): 2,054 to 6,371 s each on 4 vCPUs (AMD EPYC, Intel Xeon).", "r²SCAN relaxation, 125 runs (159 atoms): 105 to 773 s each on 16 vCPUs (AMD EPYC, Intel Xeon).", "HSE06 single point, 4 runs (159 atoms): 440 to 1,208 s each on 16 vCPUs (AMD EPYC, Intel Xeon)."]}